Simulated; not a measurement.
{"formula": "MgCd3(SeO3)4", "space_group": "P-1", "property": "electric field gradients and quadrupole couplings", "method": {"name": "r²SCAN", "program": "dft", "known_error": "In our tests on 74 crystals, 83 quadrupole couplings of various elements lay typically 10% from the measured ones, and within 25% four times in five, though small ones can be far off."}, "notes": ["The gradients are for atoms at rest. Vzz is the tensor's principal value of largest size. A coupling is the size of eQVzz/h, for the isotope's tabulated quadrupole moment Q (Stone, IAEA, INDC(NDS)-0833, 2021). A site's number counts its element's sites in the structure's order.", "The remaining notes are on the crystal's structure and ground state.", "The gap in r²SCAN is typically 20 to 30% too narrow, by our tests."], "caution": "Some of these results are doubtful; see the notes after them.", "values": {"sites": {"Mg1": {"Vzz_1e21_V_per_m2": 0.95, "asymmetry": 0.43, "Vzz_axis": "at 85° to its shortest bond (to O)", "isotope": "25Mg", "quadrupole_coupling_size_MHz": 4.55, "highest_NQR_line_MHz": 1.32}, "Mg2": {"Vzz_1e21_V_per_m2": 0.64, "asymmetry": 0.09, "Vzz_axis": "at 76° to its shortest bond (to O)", "isotope": "25Mg", "quadrupole_coupling_size_MHz": 3.06, "highest_NQR_line_MHz": 0.917}, "Cd1": {"Vzz_1e21_V_per_m2": -6.45, "asymmetry": 0.94}, "Cd2": {"Vzz_1e21_V_per_m2": 4.67, "asymmetry": 0.52}, "Cd3": {"Vzz_1e21_V_per_m2": 5.32, "asymmetry": 0.94}, "Se1": {"Vzz_1e21_V_per_m2": -35.9, "asymmetry": 0.12}, "Se2": {"Vzz_1e21_V_per_m2": -35.7, "asymmetry": 0.06}, "Se3": {"Vzz_1e21_V_per_m2": -35.4, "asymmetry": 0.32}, "Se4": {"Vzz_1e21_V_per_m2": -35.3, "asymmetry": 0.05}, "O1": {"Vzz_1e21_V_per_m2": 14.1, "asymmetry": 0.2, "isotope": "17O", "quadrupole_coupling_size_MHz": 8.75, "highest_NQR_line_MHz": 2.6}, "O2": {"Vzz_1e21_V_per_m2": 13.8, "asymmetry": 0.3, "isotope": "17O", "quadrupole_coupling_size_MHz": 8.56, "highest_NQR_line_MHz": 2.53}, "O3": {"Vzz_1e21_V_per_m2": 13.3, "asymmetry": 0.09, "isotope": "17O", "quadrupole_coupling_size_MHz": 8.23, "highest_NQR_line_MHz": 2.46}, "O4": {"Vzz_1e21_V_per_m2": 13.0, "asymmetry": 0.34, "isotope": "17O", "quadrupole_coupling_size_MHz": 8.07, "highest_NQR_line_MHz": 2.37}, "O5": {"Vzz_1e21_V_per_m2": 13.8, "asymmetry": 0.49, "isotope": "17O", "quadrupole_coupling_size_MHz": 8.53, "highest_NQR_line_MHz": 2.45}, "O6": {"Vzz_1e21_V_per_m2": 13.8, "asymmetry": 0.26, "isotope": "17O", "quadrupole_coupling_size_MHz": 8.52, "highest_NQR_line_MHz": 2.52}, "O7": {"Vzz_1e21_V_per_m2": 13.8, "asymmetry": 0.28, "isotope": "17O", "quadrupole_coupling_size_MHz": 8.57, "highest_NQR_line_MHz": 2.53}, "O8": {"Vzz_1e21_V_per_m2": 13.6, "asymmetry": 0.13, "isotope": "17O", "quadrupole_coupling_size_MHz": 8.43, "highest_NQR_line_MHz": 2.52}, "O9": {"Vzz_1e21_V_per_m2": 12.5, "asymmetry": 0.25, "isotope": "17O", "quadrupole_coupling_size_MHz": 7.74, "highest_NQR_line_MHz": 2.29}, "O10": {"Vzz_1e21_V_per_m2": 13.7, "asymmetry": 0.32, "isotope": "17O", "quadrupole_coupling_size_MHz": 8.45, "highest_NQR_line_MHz": 2.49}, "O11": {"Vzz_1e21_V_per_m2": 13.2, "asymmetry": 0.5, "isotope": "17O", "quadrupole_coupling_size_MHz": 8.14, "highest_NQR_line_MHz": 2.34}, "O12": {"Vzz_1e21_V_per_m2": 13.6, "asymmetry": 0.05, "isotope": "17O", "quadrupole_coupling_size_MHz": 8.4, "highest_NQR_line_MHz": 2.52}}}, "structure": {"cell": {"a": 8.289, "b": 8.422, "c": 9.516, "alpha": 86.2, "beta": 64.74, "gamma": 78.7}, "sites": [["Mg", "1a", 0, 0, 0], ["Mg", "1g", 0, 0.5, 0.5], ["Cd", "2i", 0.1689, 0.0321, 0.315], ["Cd", "2i", 0.2582, 0.5933, 0.1431], ["Cd", "2i", 0.3641, 0.2128, 0.9058], ["Se", "2i", 0.0172, 0.668, 0.809], ["Se", "2i", 0.2039, 0.1769, 0.6259], ["Se", "2i", 0.3701, 0.6508, 0.4101], ["Se", "2i", 0.4312, 0.7852, 0.8367], ["O", "2i", 0.0345, 0.3412, 0.6648], ["O", "2i", 0.0421, 0.3139, 0.3438], ["O", "2i", 0.0882, 0.1361, 0.1194], ["O", "2i", 0.1205, 0.0344, 0.5684], ["O", "2i", 0.1412, 0.426, 0.0528], ["O", "2i", 0.1794, 0.1135, 0.8053], ["O", "2i", 0.2159, 0.8199, 0.9809], ["O", "2i", 0.2767, 0.4998, 0.3819], ["O", "2i", 0.3277, 0.7812, 0.2732], ["O", "2i", 0.4066, 0.404, 0.6991], ["O", "2i", 0.4777, 0.052, 0.1562], ["O", "2i", 0.4788, 0.3471, 0.0594]], "relaxed_in": "r²SCAN", "starting_structure": "a measured one from the Crystallography Open Database"}, "ground_state": {"method": "r²SCAN", "program": "dft", "energy_above_hull_meV_per_atom": 0, "magnetic_order": "none"}, "notes_on_the_results": {"notes": ["Where the asymmetry is near 1, Vzz's sign and axis say little."]}, "run_times": {"this_property": ["r²SCAN single point with electric field gradients (40 atoms, 80 k-points): 35 s on 16 vCPUs (AMD EPYC)."]}}